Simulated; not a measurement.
{"formula": "Ti3Ru4Ge", "space_group": "Pmmm", "property": "Mössbauer parameters", "of": {"nucleus": "99Ru"}, "method": {"name": "r²SCAN", "program": "dft", "known_error": "In our tests its isomer shifts missed 11 measured ones by 0.06 mm/s on average, of a range of 1.9."}, "notes": ["The parameters are for atoms at rest. Velocities are for the γ ray of 89.4 keV. The coupling is eQVzz, for the excited level's tabulated quadrupole moment Q of +231 mb (Stone, IAEA, INDC(NDS)-0833, 2021). A site's number counts its element's sites in the structure's order.", "The isomer shift is against Ru metal, from the density at the nucleus by a straight line that is fitted to the measured shifts of 11 sites. Four of those are complex ions, which we calculated in salts of our own choice. We haven't compared this nucleus's calculated couplings with measured ones."], "values": {"sites": {"Ru1": {"isomer_shift_mm_per_s": 0.02, "quadrupole_coupling_mm_per_s": -0.06, "Vzz_1e21_V_per_m2": -0.78, "asymmetry": 0.31, "Vzz_axis": "along c"}, "Ru2": {"isomer_shift_mm_per_s": -0.41, "quadrupole_coupling_mm_per_s": 0.33, "Vzz_1e21_V_per_m2": 4.25, "asymmetry": 0.56, "Vzz_axis": "along a"}, "Ru3": {"isomer_shift_mm_per_s": -0.18, "quadrupole_coupling_mm_per_s": 0.18, "Vzz_1e21_V_per_m2": 2.27, "asymmetry": 0.74, "Vzz_axis": "along a"}}, "mean_isomer_shift_mm_per_s": -0.18}, "structure": {"cell": {"a": 3.072, "b": 4.281, "c": 8.603}, "sites": [["Ti", "1a", 0, 0, 0], ["Ti", "2r", 0, 0.5, 0.2546], ["Ru", "1f", 0.5, 0.5, 0], ["Ru", "1h", 0.5, 0.5, 0.5], ["Ru", "2s", 0.5, 0, 0.2517], ["Ge", "1c", 0, 0, 0.5]], "relaxed_in": "r²SCAN", "starting_structure": "a calculated one from the Alexandria database"}, "ground_state": {"method": "r²SCAN", "program": "dft", "energy_above_hull_meV_per_atom": 47, "magnetic_order": "none"}, "notes_on_the_results": {"notes": ["By Löwdin's projections, Ru1's d orbitals hold 7.39 electrons, and dxy + dx²−y² − (dxz + dyz)/2 − dz² is 0.00, with z along the axis of Vzz; Ru2's d orbitals hold 7.51 electrons, and dxy + dx²−y² − (dxz + dyz)/2 − dz² is +0.01, with z along the axis of Vzz; Ru3's d orbitals hold 7.45 electrons, and dxy + dx²−y² − (dxz + dyz)/2 − dz² is +0.01, with z along the axis of Vzz. These counts move charge from anions to cations, so they compare only between sites with like neighbours, and to about 0.03 electron. A positive imbalance makes Vzz more positive, but uneven p orbitals, which aren't counted, often outweigh it."]}, "run_times": {"this_property": ["r²SCAN single point with electric field gradients, 2 runs (8 atoms): 14 s (1,650 k-points) and 20 s (3,458 k-points) on 16 vCPUs (AMD EPYC).", "r²SCAN single point (8 atoms, 704 k-points): 33 s on 4 vCPUs (AMD EPYC).", "Together these used 11 vCPU-minutes."]}}